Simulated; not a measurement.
{"material": "amorphous SiO₂/largely crystalline HfO₂ with an oxide layer of 75% Hg and 25% Ta", "family": "dipole layers between amorphous silica and largely crystalline hafnia", "design": {"dopant": "Hg", "codopant": "Ta", "share": 25}, "added_cations_1e14_per_cm2": {"Hg": 5.44, "Ta": 1.81}, "method": "Learned potentials made this structure. NEP89 quenched the two films, and PET-MAD relaxed them, and then, with every mass set to 25 u, melted the middle of the stack at 5000 K, held it at 3200 K for 4.5 ps, cooled it to 1400 K in 9 ps and then to 100 K, and relaxed it. r²SCAN at 500 eV (PAW, Γ point, dipole correction) then relaxed it for up to 12 steps, towards 0.12 eV/Å. Atoms tagged 0 stayed where the potentials put them, and those tagged 2 moved as one body. The undoped stacks' and crystalline oxides' values were calculated beforehand in the DFT code, with the same PAW files. A threshold shift is the vacuum step of a blank, which is the same stack with a layer of HfO₂, less this stack's.", "check_against_measurements": "This method missed its check: for six elements, differences between mean shifts were 0.32 V off, where 0.25 was allowed and predicting no change gives 0.44. That supports a large change's direction, and not its size. The other quantities are unchecked. No measured shift was compared for Hg.", "limits": "There is no silicon channel, gate metal or fixed charge, and the layer was put at the interface by hand. The potentials have no explicit long-range electrostatics. PET-MAD's energies favour large dipoles more than r²SCAN's do, so it probably exaggerates differences between layers. The slab's free faces can set its gap. The melt's height is fixed by an assumed volume for each oxide, which the added thickness mostly repeats.", "note": "This is one small glass. Its step scatters from glass to glass by 0.6 to 1.2 V, depending on the layer, so only the mean of many is a prediction. A state's shares are as the DFT code divides it among the atoms, and another division would give other shares.", "zero_of_the_shifts": "The blank only adds HfO₂ to HfO₂, which should shift nothing, yet its vacuum step lies 0.26 ± 0.05 V from that of the stack with no layer, for an unknown cause. So the zero of these shifts is unsure by about that much, and those from the blank were mostly more negative than the measured ones.", "r2SCAN": {"vacuum_step_hafnia_less_silica_eV": 0.495, "slab_gap_eV": 1.65, "highest_filled_state_shares": {"O": 0.94, "Si": 0.0, "Hf": 0.06, "Hg": 0.0, "Ta": 0.0}, "lowest_empty_state_shares": {"O": 0.51, "Si": 0.04, "Hf": 0.01, "Hg": 0.43, "Ta": 0.01}, "threshold_shift_V": -2.02, "largest_force_left_eV_per_angstrom": 1.504, "dopants": {"Hg": {"effective_coordination_number": 2.2, "oxygen_bond_angstrom": 2.039, "share_of_its_oxygens_on_Si": 0.45, "share_of_its_oxygens_on_Hf": 0.36}, "Ta": {"effective_coordination_number": 4.56, "oxygen_bond_angstrom": 1.917, "share_of_its_oxygens_on_Si": 0.2, "share_of_its_oxygens_on_Hf": 0.7}}, "Si_O_Si_bridges": 44, "oxygens_on_one_Si": 8, "O_O_bonds": 0}, "structure_from_the_learned_potentials": {"cell_angstrom": [10.5, 10.5, 29.0], "elements": "O Si Si O O O Si O O O O Si O Si Si O Si Si O O O Si Si O O O O O O O O O Si O O O Si Si O O O Si O O O O Si O Si O Si O O O O Si O O Si Si O O Si Si O O Si O Si O O O Hf O O Hf O O Hf O O O Hf Hf Hf O O Hf O O Hf O O Hf O O O Hf O O O O O O Hf Hf O O O O O O O O O O O Hf Hf O O O O O O Hf Hf O O Hf O O Hf Hf Hf O O O O Hf O Hf Hf Hf Hg Hg Hg O O Hg O O O Hg O Hg O Ta O O O Ta O", "tags": "1101111001111010111110111011011110010100000000110000011001111100100100001221221122211221221112221111111221112112122212211121221222112222211112211111111111111111111", "positions_angstrom": [[0.563, 1.96, 9.371], [2.268, 8.393, 9.198], [0.545, 3.571, 8.752], [0.727, 3.378, 12.442], [3.252, 2.448, 12.242], [3.983, 5.735, 16.127], [3.449, 0.982, 11.577], [4.433, 6.752, 5.165], [5.133, 9.379, 5.661], [8.3, 1.197, 9.877], [4.818, 5.438, 9.389], [7.456, 8.334, 12.634], [9.116, 4.919, 11.751], [8.955, 9.348, 6.801], [4.463, 9.336, 13.485], [5.259, 4.156, 5.221], [9.818, 9.477, 14.058], [7.326, 0.377, 10.903], [0.25, 9.135, 12.758], [4.112, 1.246, 10.097], [7.371, 6.9, 11.801], [8.358, 6.497, 8.055], [0.867, 9.684, 11.409], [7.273, 3.27, 20.579], [1.607, 1.551, 14.16], [4.256, 7.725, 7.602], [8.796, 6.519, 9.613], [7.894, 9.586, 11.711], [6.817, 6.023, 7.978], [6.881, 1.478, 12.057], [9.293, 0.477, 14.081], [4.486, 0.126, 12.495], [4.775, 10.48, 9.276], [9.848, 2.943, 7.777], [9.446, 10.3, 8.015], [5.97, 8.564, 13.349], [4.066, 5.213, 5.599], [2.03, 2.836, 13.288], [5.896, 3.523, 7.631], [5.955, 1.586, 5.705], [10.474, 4.151, 5.488], [6.244, 3.152, 6.085], [1.408, 8.662, 7.838], [2.59, 8.597, 5.597], [10.284, 9.016, 5.876], [8.441, 7.936, 7.375], [8.061, 5.747, 10.846], [0.515, 4.516, 10.046], [6.064, 0.06, 6.319], [7.864, 3.404, 5.898], [1.165, 8.214, 6.305], [2.559, 4.74, 5.151], [1.379, 4.453, 7.654], [6.091, 10.141, 10.148], [2.034, 0.273, 11.575], [1.242, 4.994, 6.102], [0.971, 6.608, 6.134], [2.621, 6.791, 9.247], [0.256, 4.714, 11.655], [9.814, 0.798, 9.298], [3.56, 9.398, 9.327], [7.067, 4.595, 10.104], [9.262, 3.897, 6.563], [3.867, 6.323, 8.392], [10.244, 10.316, 10.477], [5.434, 0.229, 7.819], [4.122, 8.143, 6.004], [1.022, 5.984, 12.302], [6.134, 4.733, 8.692], [9.126, 5.378, 7.205], [7.634, 10.082, 6.162], [3.843, 5.244, 7.198], [4.19, 2.032, 18.306], [5.46, 7.432, 22.032], [5.459, 10.156, 21.839], [0.105, 8.506, 17.234], [8.96, 7.432, 22.031], [7.212, 4.946, 23.794], [10.33, 5.241, 17.728], [4.973, 4.786, 13.239], [8.962, 10.155, 21.839], [0.209, 2.505, 23.844], [8.96, 3.653, 23.42], [7.569, 3.537, 16.92], [7.529, 6.838, 18.497], [3.709, 4.946, 23.794], [8.958, 2.181, 22.031], [3.78, 6.714, 18.099], [3.709, 7.754, 23.846], [7.209, 2.504, 23.849], [7.628, 0.343, 18.018], [0.11, 1.433, 20.262], [8.541, 8.335, 13.846], [8.961, 8.902, 23.422], [0.21, 7.754, 23.845], [0.211, 10.197, 23.796], [5.632, 5.879, 18.289], [2.279, 4.338, 19.77], [5.169, 8.038, 16.763], [0.289, 6.544, 16.216], [7.134, 6.169, 20.287], [8.906, 9.549, 17.313], [2.483, 8.195, 16.895], [0.209, 4.947, 23.794], [1.96, 3.652, 23.42], [9.117, 3.038, 19.963], [3.581, 6.029, 20.084], [7.376, 1.524, 16.267], [7.21, 10.195, 23.796], [2.889, 0.432, 17.619], [4.019, 8.607, 18.895], [8.962, 4.906, 21.836], [6.007, 3.1, 18.146], [1.961, 10.155, 21.839], [5.46, 4.906, 21.838], [5.46, 2.181, 22.033], [7.023, 0.579, 20.002], [5.46, 3.653, 23.421], [7.209, 6.317, 22.32], [2.158, 2.481, 18.835], [7.807, 5.807, 16.581], [1.973, 5.469, 18.122], [1.96, 2.18, 22.031], [9.629, 7.024, 18.425], [3.71, 2.505, 23.847], [3.71, 1.066, 22.322], [5.928, 4.448, 19.812], [7.21, 7.754, 23.848], [1.959, 4.906, 21.837], [1.96, 8.902, 23.421], [8.665, 2.043, 18.307], [6.191, 3.855, 15.357], [0.209, 6.316, 22.32], [5.461, 8.902, 23.422], [0.208, 1.066, 22.321], [1.96, 7.432, 22.029], [3.71, 10.196, 23.797], [9.672, 3.745, 16.413], [8.395, 4.608, 18.558], [1.763, 0.54, 19.513], [0.21, 4.331, 19.616], [7.209, 1.066, 22.322], [3.709, 6.317, 22.32], [5.455, 9.765, 19.808], [7.206, 1.2, 14.253], [0.175, 2.276, 15.416], [3.898, 6.423, 12.772], [3.819, 2.857, 16.487], [6.913, 8.683, 18.917], [6.498, 6.966, 15.466], [0.208, 9.08, 15.314], [0.883, 9.515, 18.732], [3.807, 0.716, 20.12], [5.88, 3.275, 12.258], [1.429, 8.458, 10.541], [0.692, 6.331, 14.284], [2.636, 4.027, 14.207], [4.307, 4.166, 15.296], [4.254, 9.862, 14.997], [5.413, 0.239, 17.889], [4.148, 3.471, 19.816], [3.856, 9.448, 16.872], [3.316, 8.32, 12.966]]}, "structure_after_r2SCAN": {"cell_angstrom": [10.5, 10.5, 29.0], "elements": "O Si Si O O O Si O O O O Si O Si Si O Si Si O O O Si Si O O O O O O O O O Si O O O Si Si O O O Si O O O O Si O Si O Si O O O O Si O O Si Si O O Si Si O O Si O Si O O O Hf O O Hf O O Hf O O O Hf Hf Hf O O Hf O O Hf O O Hf O O O Hf O O O O O O Hf Hf O O O O O O O O O O O Hf Hf O O O O O O Hf Hf O O Hf O O Hf Hf Hf O O O O Hf O Hf Hf Hf Hg Hg Hg O O Hg O O O Hg O Hg O Ta O O O Ta O", "tags": "1101111001111010111110111011011110010100000000110000011001111100100100001221221122211221221112221111111221112112122212211121221222112222211112211111111111111111111", "positions_angstrom": [[0.56, 1.953, 9.357], [2.25, 8.365, 9.199], [0.545, 3.571, 8.752], [0.582, 3.277, 12.382], [3.122, 2.454, 12.054], [3.913, 5.159, 16.162], [3.429, 0.966, 11.501], [4.433, 6.752, 5.165], [5.133, 9.379, 5.661], [8.273, 1.162, 9.823], [4.824, 5.451, 9.383], [7.445, 8.258, 12.563], [9.062, 4.892, 11.737], [8.955, 9.348, 6.801], [4.451, 9.251, 13.329], [5.259, 4.156, 5.221], [9.862, 9.153, 14.051], [7.361, 0.268, 10.854], [0.361, 9.052, 12.763], [4.145, 1.214, 10.043], [7.234, 6.826, 11.738], [8.358, 6.497, 8.055], [0.855, 9.633, 11.384], [7.022, 2.557, 20.48], [1.588, 1.323, 13.91], [4.256, 7.725, 7.602], [8.777, 6.504, 9.614], [7.967, 9.46, 11.598], [6.817, 6.023, 7.978], [6.968, 1.334, 12.047], [9.323, 0.14, 14.231], [4.435, 0.176, 12.504], [4.781, 10.424, 9.27], [9.848, 2.943, 7.777], [9.446, 10.3, 8.015], [6.048, 8.731, 13.283], [4.066, 5.213, 5.599], [1.909, 2.698, 13.153], [5.896, 3.523, 7.631], [5.955, 1.586, 5.705], [10.474, 4.151, 5.488], [6.244, 3.152, 6.085], [1.408, 8.662, 7.838], [2.59, 8.597, 5.597], [10.284, 9.016, 5.876], [8.441, 7.936, 7.375], [8.017, 5.711, 10.823], [0.474, 4.515, 10.028], [6.064, 0.06, 6.319], [7.864, 3.404, 5.898], [1.165, 8.214, 6.305], [2.559, 4.74, 5.151], [1.379, 4.453, 7.654], [6.093, 10.05, 10.129], [2.062, 0.183, 11.415], [1.242, 4.994, 6.102], [0.971, 6.608, 6.134], [2.603, 6.765, 9.221], [0.195, 4.665, 11.64], [9.813, 0.787, 9.308], [3.555, 9.354, 9.327], [7.07, 4.546, 10.062], [9.262, 3.897, 6.563], [3.867, 6.323, 8.392], [10.215, 10.336, 10.52], [5.434, 0.229, 7.819], [4.122, 8.143, 6.004], [1.017, 5.877, 12.296], [6.134, 4.733, 8.692], [9.126, 5.378, 7.205], [7.634, 10.082, 6.162], [3.843, 5.244, 7.198], [3.967, 1.379, 18.156], [5.24, 6.675, 21.953], [5.239, 9.398, 21.76], [-0.079, 7.87, 17.162], [8.739, 6.674, 21.952], [6.991, 4.188, 23.714], [10.137, 4.594, 17.688], [4.958, 4.534, 13.354], [8.742, 9.398, 21.76], [-0.011, 1.748, 23.764], [8.74, 2.896, 23.341], [7.426, 2.831, 16.88], [7.398, 6.163, 18.506], [3.489, 4.189, 23.715], [8.738, 1.424, 21.952], [3.542, 6.035, 18.06], [3.489, 6.997, 23.766], [6.989, 1.747, 23.77], [7.424, -0.362, 17.912], [-0.096, 0.734, 20.172], [8.595, 8.087, 13.685], [8.741, 8.145, 23.343], [-0.01, 6.997, 23.766], [-0.01, 9.439, 23.717], [5.454, 5.339, 18.22], [2.055, 3.624, 19.694], [5.077, 7.685, 16.054], [0.093, 5.944, 16.195], [6.937, 5.456, 20.233], [8.732, 8.886, 17.17], [2.383, 7.507, 16.736], [-0.012, 4.189, 23.715], [1.74, 2.895, 23.341], [8.897, 2.354, 19.93], [3.367, 5.323, 20.009], [7.139, 0.834, 16.219], [6.989, 9.438, 23.717], [2.69, -0.225, 17.48], [3.968, 7.915, 18.62], [8.741, 4.148, 21.757], [5.786, 2.494, 18.023], [1.74, 9.397, 21.76], [5.24, 4.149, 21.758], [5.24, 1.424, 21.954], [6.8, -0.138, 19.908], [5.24, 2.895, 23.341], [6.989, 5.56, 22.241], [1.94, 1.798, 18.711], [7.74, 5.051, 16.55], [1.759, 4.776, 18.053], [1.74, 1.423, 21.952], [9.458, 6.386, 18.393], [3.49, 1.748, 23.767], [3.489, 0.308, 22.243], [5.714, 3.764, 19.721], [6.99, 6.996, 23.768], [1.739, 4.148, 21.758], [1.74, 8.145, 23.342], [8.418, 1.355, 18.264], [6.043, 3.163, 15.257], [-0.011, 5.559, 22.24], [5.24, 8.145, 23.343], [-0.012, 0.309, 22.242], [1.739, 6.675, 21.95], [3.49, 9.439, 23.718], [9.541, 3.058, 16.434], [8.208, 3.911, 18.54], [1.564, -0.13, 19.412], [0.004, 3.649, 19.568], [6.989, 0.309, 22.243], [3.489, 5.56, 22.24], [5.251, 9.101, 19.715], [7.17, 0.706, 14.17], [0.218, 1.828, 15.339], [4.127, 6.258, 12.817], [3.588, 2.28, 16.376], [6.736, 8.02, 18.762], [6.526, 6.322, 15.684], [0.185, 8.535, 15.269], [0.747, 8.798, 18.659], [3.597, -0.004, 20.01], [5.987, 3.086, 12.43], [1.324, 8.403, 10.472], [0.629, 5.987, 14.289], [2.529, 3.8, 14.163], [4.174, 3.628, 15.275], [3.877, 9.552, 14.819], [5.209, -0.413, 17.78], [3.931, 2.774, 19.698], [3.691, 8.834, 16.671], [3.594, 8.159, 12.45]]}, "run_times": ["melt and quench of 2 cells with the learned potential PET-MAD, 64 runs (163 atoms): 2,090 to 4,747 s each on 4 vCPUs (AMD EPYC, Intel Xeon).", "r²SCAN relaxation, 121 runs (163 atoms): 178 to 1,068 s each on 16 vCPUs (AMD EPYC, Intel Xeon).", "HSE06 single point, 3 runs (163 atoms): 569 to 988 s each on 16 vCPUs (AMD EPYC, Intel Xeon)."]}